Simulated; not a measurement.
{"formula": "Rb2PdH4", "space_group": "P4_2/mnm", "property": "spin–orbit splittings at the band edges", "method": {"name": "r²SCAN with spin–orbit coupling", "program": "dft", "known_error": "In our tests on 11 semiconductors with no atom heavier than tellurium, r²SCAN's split-off energies were typically 5% under the measured ones (in Carrier and Wei, arXiv:cond-mat/0403409), while its gaps are usually too narrow, and its spin splittings have had only one test against measurement (Sakano et al., arXiv:1205.3005)."}, "notes": ["The bands, and so the gap, were made self-consistent with spin–orbit coupling, with no atom moved.", "The crystal has an inversion, which with time reversal keeps every level twofold, so no band's spins are split.", "Coordinates of k are in the reciprocal axes of the conventional cell.", "The remaining notes are on the crystal's structure and ground state.", "The gap in r²SCAN is typically 20 to 30% too narrow, by our tests."], "values": {"r²SCAN_gap_without_the_coupling_eV": 3.31, "r²SCAN_gap_with_the_coupling_eV": 3.27, "valence_top_at": "near k = (0.33, 0.33, 0)", "conduction_bottom_at": "Γ", "valence_spin_splitting_meV": 0, "valence_spin_splitting_coefficient_α_eV_Å": 0, "conduction_spin_splitting_meV": 0, "conduction_spin_splitting_coefficient_α_eV_Å": 0}, "structure": {"cell": {"a": 5.867, "c": 8.57}, "sites": [["Rb", "4d", 0, 0.5, 0.25], ["Pd", "2a", 0, 0, 0], ["H", "4e", 0, 0, 0.1921], ["H", "4f", 0.1987, 0.1987, 0]], "relaxed_in": "r²SCAN", "starting_structure": "a measured one, of the deuterated compound, from the Crystallography Open Database"}, "ground_state": {"method": "r²SCAN", "program": "dft", "energy_above_hull_meV_per_atom": 0, "magnetic_order": "none"}, "notes_on_the_results": {"notes": ["Without the coupling, neither edge is a threefold level that lies clear of the other bands, so no split-off energy is given."]}, "run_times": {"this_property": ["r²SCAN+SOC single point with band energies (14 atoms, 36 k-points, with a search for the band edges over many further k-points): 9 s on 16 vCPUs (AMD EPYC)."]}}